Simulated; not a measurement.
{"formula": "Sc3SiC", "space_group": "Pm-3m", "property": "Bader charges", "method": {"name": "r²SCAN, with Bader's analysis of the density", "program": "our DFT code", "known_error": "In our tests on over 100 crystals, our DFT code's and VASP's mean charges of an element differed by 0.01 e in the median, and by about 0.3 e at most, in perchlorates, where our DFT code's match a calculation with all the electrons."}, "notes": ["A Bader charge is not an oxidation state: in a salt it's usually smaller, and in an alloy it also counts how the atoms share the space.", "Our own script averages the atoms' charges, and gives any maximum of the density on a bond between two like atoms of a non-metal or metalloid to those atoms.", "Electrons between the atoms, as in an electride, count as an atom's unless the density has a maximum there."], "values": {"mean_charges_e": {"Sc": 1.54, "Si": -2.28, "C": -2.35}, "mean_basin_volumes_Å3": {"Sc": 11.4, "Si": 35.5, "C": 16.6}}, "structure": {"cell": {"a": 4.419}, "sites": [["Sc", "3c", 0, 0.5, 0.5], ["Si", "1a", 0, 0, 0], ["C", "1b", 0.5, 0.5, 0.5]], "relaxed_in": "r²SCAN", "starting_structure": "a calculated one, made by putting other elements into a structure from the Materials Project or the Crystallography Open Database and relaxing it with the learned potential PET-OMat"}, "ground_state": {"method": "r²SCAN", "program": "our DFT code", "energy_above_hull_meV_per_atom": 0, "magnetic_order": "none"}, "run_times": {"this_property": ["Our DFT code, r²SCAN single point with Bader charges (5 atoms, 11×11×11 k-mesh): 5 s on 4 vCPUs (AMD EPYC)."]}}